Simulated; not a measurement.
{"formula": "AgAu5Zn4", "space_group": "P4/mmm", "property": "electric field gradients and quadrupole couplings", "method": {"name": "r²SCAN", "program": "dft", "known_error": "These runs use's own PAW data, which differ from the ground state's."}, "notes": ["The gradients are for atoms at rest. Vzz is the tensor's principal value of largest size. A coupling is the size of eQVzz/h, for the isotope's tabulated quadrupole moment Q (Stone, IAEA, INDC(NDS)-0833, 2021). A site's number counts its element's sites in the structure's order.", "Spin–orbit coupling is left out, which can move the gradients at and beside Au. In our tests it moved some heavy elements' by next to nothing, and Bi's in Bi₂Se₃ by over half."], "caution": "Some of these results are doubtful; see the notes after them.", "structure": {"cell": {"a": 3.066, "c": 16.991}, "sites": [["Ag", "1a", 0, 0, 0], ["Au", "1d", 0.5, 0.5, 0.5], ["Au", "2h", 0.5, 0.5, 0.1136], ["Au", "2h", 0.5, 0.5, 0.305], ["Zn", "2g", 0, 0, 0.207], ["Zn", "2g", 0, 0, 0.4024]], "relaxed_in": "r²SCAN", "starting_structure": "a calculated one from the Alexandria database"}, "values": {"sites": {"Ag": {"Vzz_1e21_V_per_m2": -0.84, "asymmetry": 0.0}, "Au1": {"Vzz_1e21_V_per_m2": 5.06, "asymmetry": 0.0, "Vzz_axis": "along c", "isotope": "197Au", "quadrupole_coupling_size_MHz": 66.9, "highest_NQR_line_MHz": 33.4}, "Au2": {"Vzz_1e21_V_per_m2": 3.78, "asymmetry": 0.0, "Vzz_axis": "along c", "isotope": "197Au", "quadrupole_coupling_size_MHz": 50.0, "highest_NQR_line_MHz": 25.0}, "Au3": {"Vzz_1e21_V_per_m2": 4.13, "asymmetry": 0.0, "Vzz_axis": "along c", "isotope": "197Au", "quadrupole_coupling_size_MHz": 54.6, "highest_NQR_line_MHz": 27.3}, "Zn1": {"Vzz_1e21_V_per_m2": -0.04}, "Zn2": {"Vzz_1e21_V_per_m2": -0.02}}}, "ground_state": {"method": "r²SCAN", "program": "dft", "energy_above_hull_meV_per_atom": 8, "magnetic_order": "none"}, "notes_on_the_results": {"notes": ["By Löwdin's projections in the DFT code, Au1's d orbitals hold 9.79 electrons, and dxy + dx²−y² − (dxz + dyz)/2 − dz² is 0.00, with z along the axis of Vzz; Au2's d orbitals hold 9.79 electrons, and dxy + dx²−y² − (dxz + dyz)/2 − dz² is 0.00, with z along the axis of Vzz; Au3's d orbitals hold 9.79 electrons, and dxy + dx²−y² − (dxz + dyz)/2 − dz² is 0.00, with z along the axis of Vzz. These counts move charge from anions to cations, so they compare only between sites with like neighbours, and to about 0.03 electron. A positive imbalance makes Vzz more positive, but uneven p orbitals, which aren't counted, often outweigh it.", "The gradient at Au1, Au2 and Au3 is less sure than the known error says. Those of linear gold(I) were 11 to 38% too small, and those of square-planar gold(III) up to 1.9 mm/s off, most of all where the measured one is near zero.", "At Ag, Zn1 and Zn2, a coarser mesh of k-points may change the gradient by up to a quarter, or by 0.04 × 10²¹ V/m² where it is small.", "At Zn1 the asymmetry comes out as 0.00, and 67Zn's coupling and highest NQR line as 0.115 and 0.034 MHz. Only Vzz is given as a value, and it shows only that the gradient is near zero, since in a metal so small a one may be mostly the k-mesh's noise.", "At Zn2 the asymmetry comes out as 0.00, and 67Zn's coupling and highest NQR line as 0.047 and 0.014 MHz. Only Vzz is given as a value, and it shows only that the gradient is near zero, since in a metal so small a one may be mostly the k-mesh's noise."]}, "run_times": {"this_property": ["r²SCAN single point with electric field gradients (10 atoms, 2,646 k-points): 1.7 min on 4 vCPUs (Intel Xeon).", "r²SCAN single point with electric field gradients on a coarser k-mesh as a check (10 atoms, 1,156 k-points): 76 s on 4 vCPUs (Intel Xeon).", "r²SCAN single point (10 atoms, 576 k-points): 37 s on 4 vCPUs (AMD EPYC).", "Together these used 14 vCPU-minutes."]}}